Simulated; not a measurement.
{"property": "adsorption energy", "adsorbate": "SiMe3Cl", "adsorbate_name": "chlorotrimethylsilane", "adsorbate_formula": "C3H9ClSi", "surface": "bare bixbyite Y₂O₃(111)", "series": ["Adsorption of trimethylsilyl compounds, Me3SiX, on bare bixbyite Y₂O₃(111), changing the group X", "Adsorption of the methylchlorosilanes on bare bixbyite Y₂O₃(111), changing the number of Cl", "Adsorption of SiMe3Cl on bare oxides, changing the oxide", "Adsorption of SiMe3Cl on bixbyite Y₂O₃(111), changing how the surface is ended"], "definition": "The energy of the slab with one adsorbate, less those of the relaxed clean slab and the free adsorbate, so that a negative one means binding. It has no zero-point, thermal or spin–orbit term.", "method": "Plane-wave PAW DFT, with a dipole correction and Gaussian smearing of 0.01 eV, extrapolated to none. r²SCAN+rVV10 relaxed the slabs at a cutoff of 570 eV with the Γ point. rev-vdW-DF2, RPBE-D3, HSE06-D3 and ωB97M-V are self-consistent single points on those structures, at 510 eV (570 for ωB97M-V). D3 is the dftd3 library's, with zero damping for RPBE and Becke–Johnson damping for HSE06. The free adsorbate is in a box, at Γ, relaxed from a conformer that the learned potential OrbMol chose. The DFT code's cutoffs are the middle of a smooth edge, and its single points have its search for lower electronic states. The slab's runs have no spin, and that with the adsorbate was tested for a magnetic state.", "slab": "The slab was cut from the bulk crystal, with 3 trilayers, of which the lowest is held. Its back is bare and relaxed. Its cell has 72 O and 48 Y, and one adsorbate on one side, which is 0.52 per nm².", "search": "The learned potential PET-MAD with D3 and another learned potential proposed poses from 240 starts and 48 further moves. DFT took a few steps in 13 trials, and went on to relax 8. The search was for the whole molecule, and didn't look for its reactions, whose products may lie much lower. Starts were put in contact, so a barrier may lie between the gas and a structure here.", "known_errors": "Against 25 measured energies of small molecules on bare MgO, TiO₂ and ZnO, r²SCAN+rVV10 passed our check. It missed them by 0.12 eV on average (20% of their mean), always binding too strongly, and changes between like cases by 0.08 eV (23%). The other methods' errors in the energies were 9% in rev-vdW-DF2, 17% in RPBE-D3, 24% in HSE06-D3 and 19% in ωB97M-V. None of those adsorbates had Cl or Si, so this case counts as unchecked. In 76 adsorptions of molecules on silicon and, less often, its oxide and nitride, mostly weak ones, the mean differences from our values corrected to CCSD(T) were 8% (0.05 eV) for r²SCAN+rVV10, 10% for rev-vdW-DF2, 12% for ωB97M-V, 15% for RPBE-D3 and 17% for HSE06-D3. In 70 random cases, two searches that were at least as thorough as this one differed by over 0.05 eV in five (by up to 1.2 eV, or about 50%), and in a sixth only one of them found a minimum with the molecule whole. So a lower structure is missed in a few per cent or more. In 25 cases, 1.3 to 2 times the area moved the energy by 0.02 eV on average (1%), and 0.19 at most. In 27 cases on nine crystalline faces, a slab half as thick again moved it by 0.01 eV on average (1%) and 0.08 at most, but on rutile TiO₂(110) the thickness moved it by up to 0.3 eV (12%).", "adsorption_energy_eV": {"r²SCAN+rVV10": -1.08, "rev-vdW-DF2": -0.96, "RPBE-D3": -0.92, "HSE06-D3": -1.22, "ωB97M-V": -1.17}, "agreement": "The 5 functionals agree on the sign. They span 0.30 eV, or 28% of r²SCAN+rVV10's value.", "lower_product_from_another_start": {"about": "So in r²SCAN+rVV10 the whole adsorbate is at best metastable. The barrier to this wasn't calculated and may be high, and other products may lie lower.", "binding": "It is split into C3H9Si (bonded to the surface's O and Y) and Cl (bonded to the surface's Y). Within the adsorbate 1 Si–Cl bond opened.", "energy_from_the_same_zero_eV": {"r²SCAN+rVV10": -3.74, "rev-vdW-DF2": -3.35, "RPBE-D3": -3.15, "HSE06-D3": -3.94, "ωB97M-V": -3.94}}, "log10_of_the_desorption_rate_per_s": {"about": "Only an estimate, which takes the binding energy for the barrier. Its prefactor of 1e16 per second is assumed, and could be off by two or three powers of ten. Each 0.1 eV of error in the energy is about another, and r²SCAN+rVV10 mostly binds too strongly, so the true rate is probably higher, and may lie outside the range. A reaction may come first.", "150 °C": {"r²SCAN+rVV10": 3, "range_over_the_functionals": [1, 5]}, "300 °C": {"r²SCAN+rVV10": 7, "range_over_the_functionals": [5, 8]}}, "in_r²SCAN+rVV10": {"geometry": {"about": "A bond here is a distance within 0.4 Å of the sum of two covalent radii, or 0.3 Å with H.", "binding": "Its Cl is bonded to 2 Y of the surface.", "bonds_to_the_surface": {"adsorbate Cl (which had bonds to 1 Si) to surface Y (which had bonds to 5 O)": {"ang": [3.1, 3.18], "bond_index_ICOBI": [0.15, 0.14]}}, "height_of_its_lowest_Cl_over_the_outermost_O_ang": 1.17, "its_most_changed_bonds_free_and_adsorbed_ang": {"Si–Cl": [[2.081, 2.18]], "Si–C": [[1.859, 1.846], [1.859, 1.848], [1.859, 1.858]]}, "largest_move_in_the_slab_but_for_H_ang": {"Y": 0.05}, "shortest_distance_to_its_periodic_images_ang": 10.61}, "parts_of_the_energy_eV": {"straining_the_slab": 0.08, "straining_the_adsorbate": 0.14, "joining_the_two_in_those_shapes": -1.3}, "rVV10's_term_within_the_whole_eV": -0.35, "bader_charges_e": {"net_on_the_adsorbate's_atoms": -0.02, "at_its_closest_bonds_before_and_after": {"adsorbate Cl (which had bonds to 1 Si)": [-0.81, -0.83], "surface Y (which had bonds to 5 O)": [2.18, 2.19]}}, "dipole_of_the_free_adsorbate_debye": 2.26, "shift_of_the_vacuum_level_on_adsorption_eV": -0.53, "structure": {"about": "In Å, from the slab's nearest atom, with z along the outward normal.", "cell_ang": [[14.966, 0.0, 0.0], [-7.483, 12.961, 0.0], [0.0, 0.0, 29.0]], "adsorbate": ["Si -2.04 -0.39 2.86", "C -1.23 1.26 2.93", "H -0.66 1.34 3.86", "H -0.52 1.37 2.10", "H -1.94 2.09 2.89", "C -0.89 -1.81 2.57", "H -0.57 -2.23 3.53", "H -1.35 -2.61 1.98", "H -0.02 -1.45 2.03", "C -3.22 -0.68 4.27", "H -3.75 -1.63 4.16", "H -2.66 -0.72 5.21", "H -3.96 0.12 4.35", "Cl -3.40 -0.29 1.16"], "nearest_atoms_of_the_slab": ["O 0.00 0.00 0.00", "O -1.66 -3.32 -0.46", "Y -1.63 1.20 -0.89", "Y -0.07 -1.93 -1.09", "Y -3.49 -2.37 -1.25", "O -2.03 -0.80 -1.85", "O 1.58 -3.24 -0.33", "O -1.79 3.35 -0.31", "O -5.38 -1.20 -1.43", "Y -5.75 1.09 -1.04", "O -3.69 1.79 -1.69", "O 1.82 3.10 -0.01", "Y 1.80 1.03 -0.79"]}}, "orbital_levels_from_the_vacuum_eV": {"about": "A thin slab's edges differ from a thick crystal's, and may be those of either face. An empty level within 1.2 eV of the vacuum is left out.", "r²SCAN+rVV10": {"clean_slab_over_the_whole_zone": {"highest_filled": -5.7, "lowest_empty": -2.19}, "free_adsorbate": {"highest_filled": -7.3}, "with_the_adsorbate_on_the_mesh": {"highest_filled": -5.18, "lowest_empty": -1.66, "shares_of_those_on_the_adsorbate": [0.0, 0.04]}}, "HSE06": {"clean_slab_over_the_whole_zone": {"highest_filled": -6.37, "lowest_empty": -1.99}, "free_adsorbate": {"highest_filled": -7.95}, "with_the_adsorbate_on_the_mesh": {"highest_filled": -5.85, "lowest_empty": -1.46, "shares_of_those_on_the_adsorbate": [0.0, 0.06]}}}, "runs_below": "They are those on the slab with its adsorbate, and any that ran out of memory. The references' had like inputs, and are left out with their warnings. The first steps were stopped after six on purpose, which the DFT code can call a failure.", "run_times": ["relaxations with a learned potential, and not DFT (134 atoms): 45 s on one shared H100.", "search for poses with the learned potential PET-MAD-S 1.6.0 and D3 (134 atoms): 2,345 s on 16 vCPUs (AMD EPYC).", "r²SCAN+rVV10 first steps from several poses in the DFT code, 4 runs (134 atoms): 349 to 822 s each on 8 vCPUs (AMD EPYC).", "r²SCAN+rVV10 relaxation, 8 runs (134 atoms): 68 to 815 s each on 8 vCPUs (AMD EPYC).", "r²SCAN+rVV10 single point, 2 runs (134 atoms): 200 to 266 s each on 16 vCPUs (AMD EPYC).", "rev-vdW-DF2 and RPBE single points, 2 runs (134 atoms): 84 to 93 s each on 8 vCPUs (AMD EPYC).", "HSE06 single point (134 atoms): 23 s on one H100.", "ωB97M-V single point (134 atoms): 49 s on one H100.", "HSE06 single point (134 atoms): 18 s on one H200.", "ωB97M-V single point (134 atoms): 42 s on one H200."]}